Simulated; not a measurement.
{"material": "amorphous Al₅₅B₄₅ oxynitride with 10% N", "family": "silicate glasses and oxynitrides", "design": {"base": "Al", "second": "B", "second_percent": 45, "third": null, "third_percent": 0, "fourth": null, "fourth_percent": 0, "nitrogen": 10}, "nominal_atomic_percent": {"Al": 22.65, "B": 18.53, "N": 5.88, "O": 52.94}, "method": "One cell of this glass, which learned potentials quenched from the melt and DFT then relaxed. One cell's values scatter about the glass's. Springs kept the hot anions from pairing. So fast a quench leaves more disorder than a real glass has, and the composition may really crystallise or unmix. VASP then calculated the cells in r²SCAN+rVV10 at one k-point, without spin. A cell counts as relaxed if no force is over 0.15 eV/Å. A learned potential proposes how the ions follow a strain or a field, and directions in which it slides are pinned. That can leave one cell's modulus a fifth too high. The moduli are Voigt's averages, an upper bound. Neighbours are counted within 1.32 times the cation's usual distance to its three nearest anions, and their means are over the cations. The mean bond length averages each kind of bond's median. The formation energy is from the elements' crystals and molecules, whose runs had their own cutoff and k-meshes, with no correction. The electrons' responses are plain r²SCAN's. The spectrum is of independent electrons on a finer mesh, with the empty bands raised by HSE06's shift. Tauc's line is fitted where α is 30,000 to 200,000 per cm, and no gap is given where it ends well below the cells' lowest transitions. The index is at 633 nm, from ε∞ in a finite field, with that spectrum's dispersion.", "check_against_measurements": {"summary": "Against measurements on dense films and bulk glasses of oxides and oxynitrides, this method's mean error, and its root-mean-square error in a change, were: density 1% low and 5% (45 cases); Young's modulus 18% low and 21% (29 cases); index 1% high and 3% (34 cases); dielectric constant κ 3% low and 37% (76 cases); Tauc gap 13% low and 23% (31 cases, and 1 with no value). Over amorphous materials of all sorts, they were 1% high and 2% for 50 bond lengths, and 1% high and 13% for 53 coordination numbers. No formation energy or thermal conductivity was compared.", "properties": {"density": {"bar": "met", "least_change_taken_as_resolved": "12%"}, "Young's modulus": {"bar": "missed, with an error in a change of 21% (23% among films), against a bar of 11% and 64% for predicting no change", "least_change_taken_as_resolved": "26%"}, "refractive index": {"bar": "missed, with an error in a change of 4.1% among films, against a bar of 3.5% and 19% for predicting no change", "least_change_taken_as_resolved": "7%"}, "dielectric constant κ": {"bar": "missed, with an error in a change of 37% (45% among films), against a bar of 15% and 90% for predicting no change", "least_change_taken_as_resolved": "57%"}, "Tauc gap": {"bar": "missed, with an error in a change of 23%, against a bar of 9% and 39% for predicting no change", "least_change_taken_as_resolved": "26%"}, "mean bond length": {"bar": "missed, with an error in a change of 2.7% among films, against a bar of 2% and 22% for predicting no change", "least_change_taken_as_resolved": "4%"}, "mean coordination number": {"bar": "missed, with an error in a change of 13% (15% among films), against a bar of 10% and 69% for predicting no change", "least_change_taken_as_resolved": "17%"}}}, "atoms_in_the_cell": {"Al": 23, "B": 19, "N": 6, "O": 54}, "density_g_per_cm3": 2.628, "youngs_modulus_gpa": 123.085, "mean_coordination": 3.929, "mean_bond_length_angstrom": 1.677, "formation_energy_ev_per_atom": -2.722, "static_dielectric_constant": 6.137, "refractive_index": 1.631, "tauc_gap_ev": 6.149, "bulk_modulus_gpa": 93.176, "shear_modulus_gpa": 48.086, "electronic_dielectric_constant": 2.62, "hse06_gap_between_levels_at_gamma_ev": 5.408, "failures": [], "structure_from_the_learned_potential": {"cubic_cell_side_angstrom": 10.377, "positions_angstrom": {"Al": [[8.404, 4.532, 0.018], [5.456, 10.085, 7.06], [1.723, 1.323, 3.589], [9.106, 0.6, 6.278], [9.697, 9.393, 9.102], [8.573, 5.998, 7.751], [4.651, 7.294, 8.514], [6.831, 2.248, 8.466], [3.932, 7.68, 5.67], [1.91, 3.501, 9.613], [4.446, 7.741, 0.769], [6.434, 3.313, 3.309], [1.206, 7.686, 7.425], [4.053, 2.168, 8.062], [1.19, 3.952, 4.331], [7.207, 7.982, 5.619], [1.542, 2.576, 6.796], [0.288, 5.888, 2.041], [0.765, 0.461, 0.685], [5.39, 6.363, 3.568], [2.831, 5.089, 7.212], [9.463, 2.945, 7.858], [2.685, 5.956, 0.124]], "B": [[4.262, 2.418, 0.525], [6.967, 7.591, 1.953], [7.356, 2.71, 5.933], [5.524, 4.63, 0.523], [2.77, 6.319, 3.053], [8.633, 9.364, 1.376], [0.141, 5.187, 6.542], [5.768, 4.775, 7.887], [10.323, 6.66, 9.773], [4.412, 1.386, 2.79], [8.819, 7.372, 3.545], [9.549, 0.187, 3.336], [7.072, 8.463, 9.974], [3.858, 10.331, 4.847], [1.628, 3.134, 1.497], [7.967, 8.927, 7.589], [9.097, 3.831, 2.696], [3.509, 10.347, 1.097], [1.664, 0.077, 8.082]], "N": [[9.236, 5.858, 9.45], [1.308, 4.555, 6.087], [7.815, 1.935, 6.914], [7.592, 8.438, 0.975], [7.825, 9.174, 9.019], [3.927, 1.39, 1.439]], "O": [[8.274, 2.994, 9.301], [5.62, 7.36, 2.073], [9.337, 4.509, 6.912], [4.494, 5.471, 0.299], [4.722, 8.487, 7.222], [5.867, 7.792, 9.75], [8.686, 7.916, 4.753], [3.436, 0.724, 3.672], [1.071, 2.236, 0.626], [1.661, 9.353, 7.312], [4.687, 5.645, 7.697], [3.357, 7.462, 9.699], [7.799, 7.515, 7.21], [3.227, 3.337, 7.063], [3.359, 9.103, 4.843], [1.64, 5.516, 3.221], [9.637, 9.813, 0.532], [7.019, 5.16, 7.812], [0.279, 7.827, 9.012], [5.707, 7.303, 5.065], [3.038, 6.827, 1.812], [1.805, 2.929, 2.812], [5.319, 3.241, 0.747], [2.216, 10.012, 1.017], [2.307, 5.125, 8.928], [7.989, 3.104, 2.553], [5.535, 3.426, 8.177], [7.598, 6.928, 2.974], [10.3, 1.701, 6.862], [5.553, 4.752, 3.148], [0.746, 0.176, 9.164], [6.904, 3.453, 5.05], [4.668, 0.534, 5.742], [2.511, 1.126, 7.763], [4.497, 9.465, 1.038], [5.474, 1.002, 8.298], [9.514, 4.558, 1.53], [8.601, 9.852, 2.643], [5.502, 1.858, 3.314], [9.884, 4.01, 3.779], [7.071, 9.587, 6.483], [1.604, 2.222, 5.033], [9.946, 7.213, 2.854], [3.632, 6.532, 4.105], [0.716, 3.159, 8.472], [0.843, 6.463, 0.459], [2.048, 4.272, 0.881], [0.381, 0.552, 2.701], [9.308, 0.516, 4.592], [6.814, 5.013, 0.456], [10.335, 6.531, 6.837], [3.488, 2.57, 9.732], [9.298, 9.526, 7.281], [2.697, 6.891, 6.772]]}}, "structure_relaxed_by_dft": {"cubic_cell_side_angstrom": 10.387, "positions_angstrom": {"Al": [[8.418, 4.534, 0.025], [5.456, 10.098, 7.068], [1.731, 1.323, 3.599], [9.117, 0.604, 6.286], [9.708, 9.403, 9.109], [8.584, 6.004, 7.756], [4.649, 7.309, 8.524], [6.835, 2.251, 8.483], [3.936, 7.681, 5.673], [1.909, 3.502, 9.62], [4.448, 7.735, 0.772], [6.439, 3.315, 3.32], [1.206, 7.7, 7.431], [4.054, 2.175, 8.073], [1.197, 3.948, 4.334], [7.218, 7.996, 5.641], [1.546, 2.582, 6.799], [0.3, 5.888, 2.037], [0.758, 0.46, 0.679], [5.413, 6.375, 3.579], [2.833, 5.098, 7.219], [9.474, 2.945, 7.86], [2.687, 5.96, 0.122]], "B": [[4.267, 2.425, 0.526], [6.973, 7.594, 1.953], [7.379, 2.718, 5.949], [5.531, 4.651, 0.532], [2.777, 6.322, 3.059], [8.639, 9.369, 1.377], [0.147, 5.194, 6.54], [5.778, 4.785, 7.883], [10.33, 6.661, 9.783], [4.428, 1.384, 2.782], [8.829, 7.368, 3.55], [9.558, 0.186, 3.345], [7.07, 8.482, 9.991], [3.864, 10.336, 4.843], [1.624, 3.136, 1.497], [7.971, 8.945, 7.611], [9.109, 3.83, 2.707], [3.511, 10.356, 1.093], [1.659, 0.084, 8.085]], "N": [[9.246, 5.858, 9.461], [1.311, 4.556, 6.089], [7.833, 1.944, 6.939], [7.597, 8.447, 0.98], [7.821, 9.206, 9.036], [3.947, 1.385, 1.43]], "O": [[8.284, 2.994, 9.316], [5.622, 7.365, 2.078], [9.349, 4.513, 6.919], [4.503, 5.504, 0.308], [4.718, 8.5, 7.231], [5.867, 7.8, 9.759], [8.692, 7.91, 4.762], [3.441, 0.722, 3.666], [1.057, 2.241, 0.621], [1.653, 9.368, 7.311], [4.694, 5.66, 7.698], [3.356, 7.47, 9.71], [7.818, 7.526, 7.227], [3.232, 3.348, 7.074], [3.369, 9.103, 4.839], [1.644, 5.516, 3.228], [9.638, 9.83, 0.527], [7.032, 5.163, 7.789], [0.275, 7.834, 9.02], [5.717, 7.32, 5.076], [3.037, 6.832, 1.815], [1.804, 2.927, 2.812], [5.313, 3.264, 0.754], [2.215, 10.031, 1.005], [2.316, 5.127, 8.937], [7.993, 3.108, 2.56], [5.543, 3.434, 8.186], [7.602, 6.923, 2.974], [10.317, 1.702, 6.865], [5.56, 4.756, 3.169], [0.743, 0.18, 9.171], [6.933, 3.453, 5.055], [4.673, 0.529, 5.743], [2.514, 1.133, 7.768], [4.495, 9.462, 1.04], [5.476, 1.007, 8.304], [9.531, 4.559, 1.534], [8.612, 9.852, 2.651], [5.518, 1.857, 3.316], [9.896, 4.004, 3.791], [7.072, 9.602, 6.495], [1.621, 2.227, 5.042], [9.952, 7.205, 2.849], [3.646, 6.536, 4.111], [0.719, 3.168, 8.472], [0.848, 6.463, 0.455], [2.053, 4.274, 0.877], [0.384, 0.551, 2.711], [9.314, 0.522, 4.601], [6.829, 5.021, 0.459], [10.349, 6.539, 6.848], [3.489, 2.577, 9.739], [9.304, 9.545, 7.295], [2.696, 6.899, 6.779]]}}, "run_times": ["melt and quench on the learned potential PET-MAD-S 1.6 (with VASP's single points, to correct its pressure), 6 runs (102 atoms): 5,255 to 8,296 s each on 4 vCPUs (AMD EPYC).", "r²SCAN+rVV10 relaxation in VASP, 6 runs (102 atoms): 294 to 327 s each on 16 vCPUs (AMD EPYC).", "r²SCAN response to a field in VASP, 4 runs (102 atoms): 407 to 855 s each on 16 vCPUs (AMD EPYC, Intel Xeon).", "r²SCAN+rVV10 force constants in VASP, 4 runs (102 atoms): 487 to 730 s each on 16 vCPUs (AMD EPYC).", "r²SCAN+rVV10 elastic constants in VASP, 6 runs (102 atoms): 530 to 1,111 s each on 16 vCPUs (AMD EPYC, Intel Xeon).", "HSE06 levels in VASP, 4 runs (102 atoms): 68 to 129 s each on 16 vCPUs (AMD EPYC, Intel Xeon).", "r²SCAN optical spectrum in VASP, 4 runs (102 atoms): 299 to 766 s each on 16 vCPUs (AMD EPYC, Intel Xeon)."]}